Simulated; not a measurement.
{"formula": "La2Fe3", "space_group": "P-3m1", "property": "magnetic ground state among collinear orders", "method": {"name": "r²SCAN+rVV10", "program": "dft", "known_error": "On metals of V to Ni other than oxides and halides in our tests, it told rightly whether a magnet has a net moment or is an antiferromagnet in 82 of 96, made strong magnets' net moments 14% too large on average, and gave moments to 13 of 22 that have no magnetic order. Its competing phases and elements may have used any of our builds. Put on one zero, their energies agreed within 0.13 meV per atom in nine of ten, but about one magnetic run in fifty ended in another state."}, "notes": ["The moments are spins alone, and a site's is that within a sphere whose radius is about 0.4 of its atom's shortest bond.", "A label such as Fe1 counts that element's sites, in the structure's order.", "r²SCAN puts the magnetic metals Cr, Fe and Co too low in energy beside many of their compounds, so one that has been made can seem unstable, most of all where that element is among its competing phases.", "Plain r²SCAN's moments in the antiferromagnetic metals that we tested were about right where the measured ones are large, but 1 to 2 μB too high where those are about 2 μB or less. Plain r²SCAN also gives moments, small or large, to many metals that have no magnetic order."], "caution": "Some of these results are doubtful; see the notes after them.", "values": {"magnetic_order": "antiferromagnetic", "kind_of_order_is_decided_in_this_method": true, "net_moment_μB_per_formula_unit": 0.0, "site_moments_μB": {"La": [0.24, -0.24], "Fe1": [2.56, -2.56], "Fe2": [2.63, -2.63]}, "list_of_orders": [{"order": "parallel spins", "energy_meV_per_magnetic_atom": 0}, {"order": "the ground state's order (spins opposed in none of the Fe1–Fe2 pairs at 2.42 Å, none of the Fe2–Fe2 pairs at 2.56 Å and all at 7.43 Å)", "energy_meV_per_magnetic_atom": 0.3}, {"order": "spins opposed in 1/3 of the Fe1–Fe2 pairs at 2.42 Å, 1/3 of the Fe2–Fe2 pairs at 2.56 Å and 1/3 at 7.43 Å", "energy_meV_per_magnetic_atom": 152}, {"order": "spins opposed in all of the Fe1–Fe2 pairs at 2.42 Å, none of the Fe2–Fe2 pairs at 2.56 Å and all at 7.43 Å", "energy_meV_per_magnetic_atom": 278}]}, "structure": {"cell": {"a": 4.118, "c": 7.768}, "sites": [["La", "2d", "1/3", "2/3", 0.3106], ["Fe", "1a", 0, 0, 0], ["Fe", "2d", "1/3", "2/3", 0.9362]], "relaxed_in": "r²SCAN+rVV10", "starting_structure": "a calculated one from the Alexandria database"}, "ground_state": {"method": "r²SCAN+rVV10", "program": "dft", "energy_above_hull_meV_per_atom": 162}, "notes_on_the_results": {"notes": ["By their coarse meshes of k-points, the list's energies can be several meV off.", "The crystal's strongest bonds, judged by their lengths, formed layers before its relaxation, and now form a three-dimensional network.", "Spins are parallel out to 7.13 Å, and opposed in all of the Fe2–Fe2 pairs at 7.18 Å and in all of the Fe1–Fe2 pairs at 7.65 Å. The spins form alternating (001) layers, 7.8 Å apart.", "This is the lowest state found from 12 collinear starts. The list's distances and energies, per Fe, are from rougher runs with fewer k-points, on the structure relaxed from parallel spins. With the two compared states relaxed and with the full k-points, this state lies 4.2 meV per Fe below parallel spins. The list leaves out further states, from +178 up."]}}